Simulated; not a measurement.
{"material": "amorphous Ge₂₈S₅₆Se₁₆", "nominal_atomic_percent": {"Ge": 28.0, "S": 56.0, "Se": 16.0}, "how_its_cells_were_made": "A learned potential (a NEP) cooled 6 melts of about 100 atoms (starting temperature 1200 K) at 0.7 K/ps, under 0.3 GPa, and another, PET-MAD, annealed them. VASP, in r²SCAN+rVV10 without spin, then relaxed each glass's atoms and volume at 0 K. The melts were cooled under a load, which was chosen to bring six trial glasses near their measured densities. So fast a quench leaves more disorder than a real glass has, and the composition may really crystallise or unmix.", "cell": "Number 1 of 6. One cell's values scatter about the glass's.", "atoms_in_the_cell": {"Ge": 28, "S": 56, "Se": 16}, "structure": {"method": "A learned potential's quench, last relaxed in r²SCAN+rVV10 by our DFT code.", "cubic_cell_side_angstrom": 14.411, "positions_angstrom": {"Ge": [[8.94, 5.53, 5.0], [7.1, 12.56, 13.66], [9.24, 10.25, 8.23], [6.59, 4.45, 12.8], [11.84, 2.03, 14.18], [13.13, 8.42, 13.7], [14.39, 3.23, 5.99], [6.5, 11.93, 7.78], [4.22, 5.54, 9.22], [2.31, 8.68, 12.9], [4.58, 6.41, 0.41], [12.22, 10.22, 6.73], [13.48, 4.07, 9.09], [3.89, 9.21, 4.48], [6.29, 7.79, 3.35], [4.29, 3.04, 0.72], [8.47, 12.89, 10.36], [4.73, 14.12, 1.15], [7.61, 2.96, 6.55], [7.66, 5.13, 9.82], [3.87, 11.78, 14.18], [13.21, 4.07, 11.92], [4.14, 2.93, 7.82], [0.79, 10.32, 5.27], [10.52, 13.34, 12.97], [3.4, 11.63, 7.01], [0.79, 2.9, 0.06], [13.23, 2.76, 2.9]], "S": [[3.63, 12.35, 1.95], [13.9, 1.15, 13.97], [9.16, 11.69, 13.67], [11.03, 8.78, 2.46], [8.66, 10.65, 10.37], [0.35, 7.82, 12.29], [2.79, 2.53, 13.54], [9.15, 1.39, 6.18], [6.4, 2.91, 14.39], [11.6, 9.4, 12.38], [11.22, 3.26, 12.47], [8.0, 13.53, 8.29], [0.9, 3.27, 2.24], [4.27, 4.99, 7.03], [1.92, 9.61, 3.49], [9.26, 5.94, 11.17], [3.76, 4.87, 1.83], [3.15, 8.12, 0.5], [0.05, 4.81, 13.6], [11.88, 2.98, 7.95], [11.62, 3.39, 1.53], [10.64, 11.7, 7.24], [4.29, 1.51, 2.35], [8.23, 6.03, 12.97], [14.32, 2.66, 10.6], [7.48, 10.14, 6.9], [11.33, 8.18, 6.54], [4.66, 5.61, 12.75], [13.27, 1.67, 7.17], [6.08, 1.81, 7.65], [6.94, 13.79, 1.11], [12.72, 10.99, 11.75], [8.23, 7.6, 4.42], [6.09, 6.69, 9.68], [1.54, 12.28, 6.02], [10.39, 7.59, 0.91], [5.79, 10.72, 13.74], [3.53, 8.54, 11.02], [12.76, 5.69, 10.45], [3.97, 13.92, 13.47], [7.01, 3.33, 10.94], [4.4, 7.04, 4.26], [13.44, 10.65, 8.53], [0.62, 9.27, 8.48], [0.58, 8.51, 6.6], [10.9, 0.2, 3.45], [3.9, 9.47, 6.7], [5.15, 12.83, 6.27], [10.42, 13.87, 10.82], [2.6, 1.46, 7.07], [13.77, 9.79, 0.94], [11.85, 10.38, 1.48], [10.22, 0.54, 0.07], [13.09, 10.82, 4.76], [12.1, 6.62, 0.21], [13.01, 4.23, 4.56]], "Se": [[13.13, 0.52, 3.66], [12.7, 12.52, 13.35], [3.26, 12.1, 9.3], [9.69, 1.87, 4.01], [5.73, 10.09, 3.29], [6.76, 13.82, 11.7], [5.32, 11.03, 9.65], [10.34, 8.16, 8.52], [8.86, 4.63, 7.85], [6.98, 4.09, 4.59], [2.48, 7.08, 9.74], [1.97, 2.23, 5.1], [6.74, 6.99, 1.16], [0.57, 4.95, 7.52], [1.92, 10.99, 13.16], [3.63, 3.43, 10.08]]}}, "density": {"method": "The volume that VASP's r²SCAN+rVV10 gave after the learned potential's quench.", "known_error": "It was about 4% under the measured density in 32 chalcogenide glasses and films.", "g_per_cm3": 2.83}, "thermal_conductivity": {"method": "Calculated by the harmonic theory of Allen and Feldman, in r²SCAN+rVV10 without spin, by our plane-wave PAW DFT code. That relaxed the cell's atoms again at its volume, to 0.003 eV/Å, and found its force constants by perturbation theory, at 300 eV and Γ. They were interpolated to 4×4×4 wavevectors, with the long-ranged forces of the Born charges. A mode's diffusivity sums its couplings to the others by the heat flux, and we gave that sum's delta function a Gaussian's standard deviation of 0.57 meV, which is four spacings of the lower half of the modes. The modes have Bose–Einstein statistics, and the structure is frozen at every temperature. Anharmonicity, the long free paths of sound waves, any electrons' heat and a film's interfaces are left out.", "known_error": "It usually reads low, and it failed its check on changes. For about 35 chalcogenide glasses and films at room temperature, it gave a median of about 0.75 of the measured value, and 0.6 to 1.15 for eight in ten. Most bulk selenides read about 0.7, as did Ge₂Sb₂Te₅, the best-measured film, while one laboratory's films and two Te-rich glasses mostly read high. It followed the changes among bulk Ge–Ga–Se glasses, but among like tellurides it did worse than assuming none. Other temperatures are unchecked, and many such glasses soften or crystallise below 600 K.", "at_300_k_w_per_m_k": 0.162, "along_x_y_and_z_at_300_k_w_per_m_k": [0.186, 0.121, 0.179], "by_temperature_w_per_m_k": {"100 K": 0.133, "150 K": 0.147, "200 K": 0.155, "250 K": 0.159, "300 K": 0.162, "400 K": 0.165, "500 K": 0.167, "600 K": 0.168}}, "dielectric_response": {"method": "Perturbation theory in r²SCAN+rVV10 by our DFT code, on one shifted k-point, with the ions' part from the harmonic modes at Γ. One soft mode can dominate that part in a cell.", "known_error": "These weren't checked against measurements, and defect levels in a quenched cell's gap can inflate them. In 99 chalcogenide cells the electronic constant was a median 6% above that of a method in VASP, and the static one 9%.", "electronic_dielectric_constant": 4.42, "static_dielectric_constant": 5.81, "mean_born_charges_e": {"Ge": 2.39, "S": -1.01, "Se": -0.64}}, "run_times": ["r²SCAN+rVV10 relaxation, perturbation theory with a field and Allen–Feldman sums in our DFT code (100 atoms): 822 s on 16 vCPUs (AMD EPYC)."]}